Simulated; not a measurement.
{"formula": "CsH2F3", "space_group": "P2_12_12_1", "property": "electric field gradients and quadrupole couplings", "method": {"name": "r²SCAN", "program": "dft", "known_error": "In our tests on 74 crystals, 83 quadrupole couplings of various elements lay typically 10% from the measured ones, and within 25% four times in five, though small ones can be far off."}, "notes": ["The gradients are for atoms at rest. Vzz is the tensor's principal value of largest size. A coupling is the size of eQVzz/h, for the isotope's tabulated quadrupole moment Q (Stone, IAEA, INDC(NDS)-0833, 2021). A site's number counts its element's sites in the structure's order.", "Our tests had no ²H.", "The remaining notes are on the crystal's structure and ground state.", "The gap of a halide in r²SCAN is typically 25 to 35% too narrow, by our tests."], "caution": "Some of these results are doubtful; see the notes after them.", "values": {"sites": {"Cs1": {"Vzz_1e21_V_per_m2": 2.65, "asymmetry": 0.91, "Vzz_axis": "at 61° to its shortest bond (to F)", "isotope": "133Cs", "quadrupole_coupling_size_MHz": 0.22, "highest_NQR_line_MHz": 0.043}, "Cs2": {"Vzz_1e21_V_per_m2": 4.63, "asymmetry": 0.94, "Vzz_axis": "at 78° to its shortest bond (to F)", "isotope": "133Cs", "quadrupole_coupling_size_MHz": 0.384, "highest_NQR_line_MHz": 0.074}, "H1": {"Vzz_1e21_V_per_m2": 1.8, "asymmetry": 0.05, "isotope": "2H", "quadrupole_coupling_size_MHz": 0.124, "highest_NQR_line_MHz": 0.095}, "H2": {"Vzz_1e21_V_per_m2": 1.63, "asymmetry": 0.07, "isotope": "2H", "quadrupole_coupling_size_MHz": 0.113, "highest_NQR_line_MHz": 0.086}, "H3": {"Vzz_1e21_V_per_m2": 1.99, "asymmetry": 0.03, "isotope": "2H", "quadrupole_coupling_size_MHz": 0.138, "highest_NQR_line_MHz": 0.104}, "H4": {"Vzz_1e21_V_per_m2": 1.92, "asymmetry": 0.01, "isotope": "2H", "quadrupole_coupling_size_MHz": 0.133, "highest_NQR_line_MHz": 0.1}, "F1": {"Vzz_1e21_V_per_m2": 15.9, "asymmetry": 0.05}, "F2": {"Vzz_1e21_V_per_m2": 16.1, "asymmetry": 0.04}, "F3": {"Vzz_1e21_V_per_m2": 9.47, "asymmetry": 0.2}, "F4": {"Vzz_1e21_V_per_m2": 8.73, "asymmetry": 0.36}, "F5": {"Vzz_1e21_V_per_m2": 16.5, "asymmetry": 0.03}, "F6": {"Vzz_1e21_V_per_m2": 16.8, "asymmetry": 0.02}}}, "structure": {"cell": {"a": 7.399, "b": 9.014, "c": 11.399}, "sites": [["Cs", "4a", 0.0182, 0.1446, 0.3898], ["Cs", "4a", 0.0228, 0.2159, 0.8407], ["H", "4a", 0.0229, 0.235, 0.1158], ["H", "4a", 0.038, 0.4105, 0.5589], ["H", "4a", 0.2034, 0.4795, 0.3811], ["H", "4a", 0.2122, 0.0036, 0.1281], ["F", "4a", 0.0643, 0.8725, 0.8896], ["F", "4a", 0.077, 0.8086, 0.4005], ["F", "4a", 0.1587, 0.1446, 0.1373], ["F", "4a", 0.1724, 0.4624, 0.4972], ["F", "4a", 0.236, 0.0993, 0.6257], ["F", "4a", 0.236, 0.4888, 0.2963]], "relaxed_in": "r²SCAN", "starting_structure": "a calculated one from the Materials Project"}, "ground_state": {"method": "r²SCAN", "program": "dft", "energy_above_hull_meV_per_atom": 0, "magnetic_order": "none"}, "notes_on_the_results": {"notes": ["Where the asymmetry is near 1, Vzz's sign and axis say little."]}, "run_times": {"this_property": ["r²SCAN single point with electric field gradients (48 atoms, 60 k-points): 22 s on 16 vCPUs (AMD EPYC)."]}}